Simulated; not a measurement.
{"formula": "RbK2OI", "space_group": "P4/mmm", "property": "Bader charges", "method": {"name": "r²SCAN+rVV10, with Bader's analysis of the density", "program": "our DFT code", "known_error": "In our tests on over 100 crystals, our DFT code's and VASP's mean charges of an element differed by 0.01 e in the median, and by about 0.3 e at most, in perchlorates, where our DFT code's match a calculation with all the electrons."}, "notes": ["A Bader charge is not an oxidation state: in a salt it's usually smaller, and in an alloy it also counts how the atoms share the space.", "Our own script averages the atoms' charges, and gives any maximum of the density on a bond between two like atoms of a non-metal or metalloid to those atoms.", "The values leave out spin–orbit coupling.", "The remaining notes are on the crystal's structure and ground state.", "The gap in r²SCAN+rVV10 is typically 20 to 30% too narrow, by our tests."], "structure": {"cell": {"a": 5.269, "c": 5.514}, "sites": [["Rb", "1a", 0, 0, 0], ["K", "2e", 0, 0.5, 0.5], ["O", "1b", 0, 0, 0.5], ["I", "1c", 0.5, 0.5, 0]], "relaxed_in": "r²SCAN+rVV10", "starting_structure": "a calculated one, made by putting other elements into a structure from the Materials Project or the Crystallography Open Database and relaxing it with the learned potential PET-OMat"}, "values": {"mean_charges_e": {"Rb": 0.77, "K": 0.79, "O": -1.52, "I": -0.82}, "mean_basin_volumes_Å3": {"Rb": 27.8, "K": 22.6, "O": 21.9, "I": 58.0}}, "ground_state": {"method": "r²SCAN+rVV10", "program": "our DFT code", "energy_above_hull_meV_per_atom": 16, "magnetic_order": "none"}, "run_times": {"this_property": ["Our DFT code, r²SCAN+rVV10 single point with Bader charges (5 atoms, 250 k-points): 10 s on 4 vCPUs (Intel Xeon)."]}}